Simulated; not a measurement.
{"compound": "In2(C2H6NO)2(Me)4", "formula": "C8H24In2N2O2", "g_per_mol": 409.9, "ligands_with_charges_guessed_from_their_bond_lengths": {"C2H6NO": "CN(C)[O-], bound by 1 N and 1 O to 2 metal atoms in the start", "Me": "[CH3-], bound by 1 C in the start"}, "crystal": "This packing is hypothetical. The start is the measured structure of Ga2(C2H6NO)2(Me)4 (at 153 K, Mitzel et al., 2004, doi:10.1039/b311781b; COD 7013678), with its Ga replaced by In. A real crystal of the compound, if there is one, may pack or join in another way, which would probably make it less volatile. As it's used here, it's in P2_1/c and is made of molecules, with 2 C8H24In2N2O2 in a primitive cell.", "method": "Plane-wave PAW DFT in VASP 6.6.1, at 520 eV, without spin–orbit coupling. rev-vdW-DF2 relaxed the crystal, with its cell and in its starting symmetry unless a mode at Γ proved clearly unstable, and the free molecule. r²SCAN-D4, r²SCAN+rVV10 and, in all but the dearest crystals, PBE0-D4 are single points on those structures. The compound is taken to stay this crystal and to evaporate whole: melting, other crystal forms, the loss of a ligand and decomposition weren't calculated, so a value doesn't show that it can be sublimed. Each molecule is in a cube that keeps it over 9 Å from its images, with a dipole correction. The crystal's k-mesh is 2×2×2 for its energies, in a primitive cell of 7.1×8.7×11.9 Å. PBE0's exact exchange is cut off at 7 Å in both phases. No other size of molecule was tried in the vapour. Every method shares rev-vdW-DF2's harmonic vibrations. The crystal has no thermal expansion or disorder, which overstates the entropy of sublimation and the pressure. The gas is ideal, with one conformer and any mirror image. Above its melting point the real pressure is the liquid's, which is lower. The vibrations come from finite differences, of 0.007 Å in the gas and 0.015 Å in the crystal, in a cell of 152 atoms at one k-point, with Phonopy and no dipole–dipole correction. Imaginary modes count as real, and none as under 8 cm⁻¹. By our own approximation, each group that can turn has a weak further spring, so that its entropy tends to a free rotor's and doesn't grow without limit.", "known_errors": ["In a check against measurements, rev-vdW-DF2 met our marks for enthalpies and temperatures, but missed our mark for changes between like compounds. They're mostly halides, carbonyls, cyclopentadienyls and β-diketonates, with no amide or alkoxide. Some vibrations, single points and gases' shapes were redone after its first scores.", "On 69 measured crystals the enthalpy's mean error was 13% in rev-vdW-DF2, 13% in r²SCAN-D4, 19% in r²SCAN+rVV10 and 11% in PBE0-D4, with biases of +8%, +3%, +17% and +3%. Part of that is the measurements', as two of one compound differ by 13% on average, in the 39 that have several. In rev-vdW-DF2 the change between 92 like pairs was off by 14 kJ/mol (81% of its mean size), with the right sign in 40 of the 53 changes of 10 kJ/mol or more.", "On 29, the kelvins at which a measured pressure is reached were off by 8%, 12%, 8% and 12%, in that order of methods, and the pressures by a mean 1.0, 1.6, 1.0 and 1.7 powers of ten. For the 16 metal-organics, hypothetical packings included, log10 of the calculated pressure over the measured one averaged +1.2, +1.9, +0.1 and +2.4, and 9 M(acac)3's entropies of sublimation were 12 to 20% too high, which r²SCAN+rVV10's high enthalpies offset.", "Hypothetical packings were off by 24% in 25 enthalpies and 15% in 6 temperatures, in rev-vdW-DF2. The worst temperature, ZrBr4's, was off by -44%.", "A second DFT program, our DFT code, repeated 44 early crystals' static energies on the same structures. It differed by a mean 1.5% in r²SCAN+rVV10, but was always lower in rev-vdW-DF2: by 4 to 7% for compounds with carbon, and by up to 18% for halides.", "In small crystals, 680 eV (six tested) or finer grids (five) moved the static energies by 0.6% at most. Another 3 Å on the least vacuum and the mesh's least repeat (eleven) moved them by up to 0.3%, or 2% in SbI3. A larger cell for the vibrations moved six crystals' entropies by up to 1.6%, and their lowest optical modes by up to 7%, but in 39 whose first cell had forces of over 0.04 eV/Å it moved the entropy by up to 6%, and in 17 of those a low mode by 10 to 58%. ", "For a random 30 early molecules of over 35 atoms, a longer search of the gas's shapes, from another seed, gained at most 0.6 kJ/mol (0.3% of the static energy). "], "spin": {"net_unpaired_electrons": "0", "about": "No other spin of the crystal's own molecule was calculated. The monomer's spin was chosen separately."}, "sublimation": [{"change": "In2(C2H6NO)2(Me)4, crystal → In2(C2H6NO)2(Me)4, gas", "static_energy_kJ_per_mol": {"rev-vdW-DF2": 108.5, "r²SCAN-D4": 101.6, "r²SCAN+rVV10": 114.7, "PBE0-D4": 100.9, "range": "13.8 kJ/mol, 13% of their mean size"}, "enthalpy_at_298_K_kJ_per_mol": {"rev-vdW-DF2": 103.8, "r²SCAN-D4": 97.0, "r²SCAN+rVV10": 110.0, "PBE0-D4": 96.2, "range": "13.8 kJ/mol, 14% of their mean size"}, "entropy_at_298_K_and_1_bar_J_per_mol_K": 232, "zero_point_change_kJ_per_mol": -3.5}, {"change": "1/2 In2(C2H6NO)2(Me)4, crystal → InC4H12NO (the monomer), gas", "static_energy_kJ_per_mol": {"rev-vdW-DF2": 125.0, "r²SCAN-D4": 129.4, "r²SCAN+rVV10": 138.3, "PBE0-D4": 128.7, "range": "13.3 kJ/mol, 10% of their mean size"}, "enthalpy_at_298_K_kJ_per_mol": {"rev-vdW-DF2": 118.9, "r²SCAN-D4": 123.3, "r²SCAN+rVV10": 132.2, "PBE0-D4": 122.6, "range": "13.3 kJ/mol, 11% of their mean size"}, "entropy_at_298_K_and_1_bar_J_per_mol_K": 212, "zero_point_change_kJ_per_mol": -5.0}], "vapour_pressure_over_the_crystal": {"°C": [25, 50, 100, 150], "log10_Pa": {"r²SCAN-D4": [0.1, 1.4, 3.5, 5.1], "r²SCAN+rVV10": [-2.2, -0.7, 1.7, 3.5], "PBE0-D4": [1.6, 3.6, 5.2]}, "K_at_which_it_is_133_Pa_(1_Torr)": {"rev-vdW-DF2": 362, "r²SCAN-D4": 338, "r²SCAN+rVV10": 384, "PBE0-D4": 336, "range": "48 K, 14% of their mean size"}, "share_of_the_molecules_there": {"In2(C2H6NO)2(Me)4": {"rev-vdW-DF2": 1.0, "r²SCAN-D4": 1.0, "r²SCAN+rVV10": 1.0, "PBE0-D4": 1.0}, "InC4H12NO (the monomer)": {"rev-vdW-DF2": 0.00064, "r²SCAN-D4": 8.4e-06, "r²SCAN+rVV10": 9.3e-05, "PBE0-D4": 7.6e-06}}}, "parts_of_the_first_static_energy_kJ_per_mol": {"parting_the_rigid_molecules_in_rev-vdW-DF2": 112.4, "their_relaxing_in_the_gas_in_rev-vdW-DF2": -3.9, "the_D4_term_of_r²SCAN-D4": 59.9, "the_D4_term_of_PBE0-D4": 102.0}, "in_rev-vdW-DF2": {"mean_bonds_Å": {"relaxed_crystal": {"In–O": 2.146, "In–C": 2.173, "In–N": 2.324}, "gas": {"In–O": 2.137, "In–C": 2.171, "In–N": 2.339}}, "crystal": {"density_g_per_cm3": 1.867, "short_contacts_between_molecules_Å": {"O···H": 2.44, "H···H": 2.24, "C···H": 2.96, "In···C": 4.12}, "lowest_optical_modes_at_Γ_cm-1": "28 32 33 38 41 42 54 59 60 61 74 75", "space_group": "P2_1/c", "hall_symbol": "-P 2ybc", "cell_Å_and_degrees": [7.136, 8.718, 11.875, 90.0, 99.25, 90.0], "fractional_sites": "In 0.7688 0.1269 0.4319; O 0.8725 0.0436 0.6004; N 0.0635 0.1112 0.3730; C 0.2033 0.2217 0.4295; C 0.0447 0.1249 0.2483; C 0.7336 0.3646 0.4797; C 0.6042 0.9710 0.3118; H 0.2107 0.2131 0.5224; H 0.3444 0.1985 0.4062; H 0.1582 0.3385 0.4024; H 0.1834 0.1033 0.2210; H 0.9425 0.0384 0.2095; H 0.9917 0.2402 0.2208; H 0.8741 0.4177 0.5032; H 0.6582 0.3688 0.5536; H 0.6518 0.4286 0.4086; H 0.5577 0.0338 0.2317; H 0.6923 0.8732 0.2941; H 0.4773 0.9298 0.3443"}, "gas": {"In2(C2H6NO)2(Me)4": {"search": "The learned potential OrbMol-v2 relaxed 16 shaken starts, with any groups turned, and no other isomer tried. DFT relaxed the shape that it has in the crystal's start, and the potential's lowest. They ended within 0.3 kJ/mol.", "ligand_atoms_at_bonding_distance": "In has 2 C and 1 N and 1 O (×2)", "dipole_D": 0.0, "symmetry_within_0.3_Å": {"symmetry_number": 1}, "lowest_modes_cm-1": "15 60 65 66 77 86 89 92 105 111 113 119", "structure_Å": "In 0.951 -1.737 0.528; In -0.951 1.737 -0.528; O 1.313 0.329 0.935; O -1.313 -0.329 -0.935; N -1.308 -1.394 0.030; N 1.308 1.394 -0.030; C -2.106 -1.023 1.207; C -1.913 -2.542 -0.660; C 2.106 1.023 -1.207; C 1.913 2.542 0.660; C 0.947 -2.421 2.587; C 1.668 -2.481 -1.383; C -0.947 2.421 -2.587; C -1.668 2.481 1.383; H -1.610 -0.198 1.733; H -3.120 -0.712 0.894; H -2.171 -1.888 1.884; H -1.319 -2.766 -1.555; H -1.915 -3.413 0.014; H -2.946 -2.297 -0.964; H 3.120 0.712 -0.894; H 2.171 1.888 -1.884; H 1.610 0.198 -1.733; H 2.946 2.297 0.964; H 1.319 2.766 1.555; H 1.915 3.413 -0.014; H 0.672 -1.574 3.229; H 1.943 -2.781 2.880; H 0.225 -3.237 2.731; H 1.591 -3.577 -1.419; H 1.061 -2.051 -2.191; H 2.720 -2.201 -1.533; H -0.672 1.574 -3.229; H -1.943 2.781 -2.880; H -0.225 3.237 -2.731; H -1.591 3.577 1.419; H -1.061 2.051 2.191; H -2.720 2.201 1.533"}, "InC4H12NO (the monomer)": {"search": "The learned potential OrbMol-v2 relaxed 40 shaken starts, with its groups turned and its ligands swung about the metal. DFT relaxed the shape that it has in the crystal's start, and the potential's lowest. The second ended lower, by 15.4 kJ/mol.", "net_unpaired_electrons": 0, "ligand_atoms_at_bonding_distance": "In has 2 C and 1 N and 1 O", "dipole_D": 2.3, "symmetry_within_0.3_Å": {"symmetry_number": 1}, "lowest_modes_cm-1": "46 49 73 101 101 111 154 158 236 263 370 428", "structure_Å": "In -0.334 0.163 0.551; O 1.530 -0.573 -0.215; N 0.733 -0.374 -1.425; C 0.593 -1.665 -2.096; C 1.419 0.605 -2.266; C -1.581 -1.534 1.029; C -0.182 2.308 0.740; H 0.093 -2.370 -1.420; H 1.589 -2.067 -2.359; H -0.012 -1.540 -3.008; H 2.428 0.237 -2.532; H 1.519 1.548 -1.714; H 0.831 0.777 -3.182; H -2.109 -1.859 0.122; H -2.319 -1.285 1.801; H -0.937 -2.349 1.382; H -0.871 2.694 1.502; H 0.850 2.560 1.013; H -0.423 2.773 -0.226"}}}, "doubts": ["In is larger than Ga, and has few and small ligands here, so the real compound may well form bridges, and be far less volatile."], "run_times": ["r²SCAN single point on a molecule, to choose its spin, in VASP, 2 runs (19 to 38 atoms): 33 to 82 s each on 16 vCPUs (AMD EPYC).", "rev-vdW-DF2 relaxation of a crystal and its cell in VASP (76 atoms): 422 s on 16 vCPUs (AMD EPYC).", "rev-vdW-DF2 force constants of a crystal by finite differences in VASP (152 atoms): 5,115 s on 16 vCPUs (AMD EPYC).", "phonons and free energies from the force constants, in Phonopy (76 atoms): 3 s on 4 vCPUs (Intel Xeon).", "single points on a crystal, up to r²SCAN+rVV10, in VASP (76 atoms): 516 s on 16 vCPUs (AMD EPYC).", "single points on a crystal, up to PBE0, in VASP (76 atoms): 1,297 s on 16 vCPUs (AMD EPYC).", "rev-vdW-DF2 single point on a molecule in its crystal's shape, in VASP (38 atoms): 115 s on 16 vCPUs (AMD EPYC).", "a search of a molecule's shapes, with the learned potential OrbMol-v2, 2 runs (19 to 38 atoms): 32 to 34 s each on 8 vCPUs (Intel Xeon).", "rev-vdW-DF2 relaxation of a molecule in VASP, 4 runs (19 to 38 atoms): 247 to 714 s each on 16 vCPUs (AMD EPYC).", "rev-vdW-DF2 force constants of a molecule by finite differences in VASP, 4 runs (19 to 38 atoms): 1,757 to 1,857 s each on 16 vCPUs (AMD EPYC, Intel Xeon).", "single points on a molecule, up to r²SCAN+rVV10, in VASP, 2 runs (19 to 38 atoms): 289 to 406 s each on 16 vCPUs (AMD EPYC).", "single points on a molecule, up to PBE0, in VASP, 2 runs (19 to 38 atoms): 126 to 377 s each on 16 vCPUs (AMD EPYC)."]}